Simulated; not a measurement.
{"formula": "LaTiIr2Zn", "space_group": "I-4m2", "property": "Bader charges", "method": {"name": "r²SCAN, with Bader's analysis of the density", "program": "our DFT code", "known_error": "In our tests on over 100 crystals, our DFT code's and VASP's mean charges of an element differed by 0.01 e in the median, and by about 0.3 e at most, in perchlorates, where our DFT code's match a calculation with all the electrons."}, "notes": ["A Bader charge is not an oxidation state: in a salt it's usually smaller, and in an alloy it also counts how the atoms share the space.", "Our own script averages the atoms' charges, and gives any maximum of the density on a bond between two like atoms of a non-metal or metalloid to those atoms.", "Electrons between the atoms, as in an electride, count as an atom's unless the density has a maximum there.", "The values leave out spin–orbit coupling."], "values": {"mean_charges_e": {"La": 1.56, "Ti": 1.4, "Ir": -1.57, "Zn": 0.17}, "mean_basin_volumes_Å3": {"La": 20.6, "Ti": 10.8, "Ir": 25.3, "Zn": 13.9}}, "structure": {"cell": {"a": 4.093, "c": 11.46}, "sites": [["La", "2a", 0, 0, 0], ["Ti", "2c", 0, 0.5, 0.25], ["Ir", "4e", 0, 0, 0.3856], ["Zn", "2d", 0, 0.5, 0.75]], "relaxed_in": "r²SCAN", "starting_structure": "a calculated one from the Alexandria database"}, "ground_state": {"method": "r²SCAN", "program": "our DFT code", "energy_above_hull_meV_per_atom": 60, "magnetic_order": "none"}, "run_times": {"this_property": ["Our DFT code, r²SCAN single point with Bader charges (5 atoms, 864 k-points): 26 s on 4 vCPUs (AMD EPYC)."]}}